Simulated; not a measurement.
{"formula": "Ge3SiO8", "space_group": "P3_221", "property": "point defect", "of": {"defect": "Fe on Ge's site", "site": ["Ge", "3a", 0.2703, 0, "2/3"]}, "method": {"name": "r²SCAN supercell at one k-point, searched from several starting structures in PBEsol, corrected for its size, and set against HSE06's band edges", "program": "VASP 6.6.1, with our DFT code for the band edges and the permittivity, and pydefect 0.10.1 for the correction", "known_error": "Twenty-nine levels of Ti to Cu, nearly all in tetrahedral semiconductors, were 0.2 eV from measured ones on average, but both in gaps of over 3.5 eV were 0.8 too high; formation energies were 0.5 eV off for Schottky and Frenkel pairs, nearly all in halides, and a like calculation of neutral oxygen vacancies was 0.8 eV off."}, "notes": ["Where Fe has a partly filled d or f shell, its levels are less sure, since r²SCAN misplaces such a shell.", "Only the nearest neighbours are listed, so longer bonds may be left out. An element's sites are numbered in the order in which the structure lists them.", "The remaining notes are on the crystal's structure and ground state.", "The gap in r²SCAN is typically 20 to 30% too narrow, by our tests."], "caution": "Some of these results are doubtful; see the notes after them.", "structure": {"cell": {"a": 9.944, "c": 5.6}, "sites": [["Ge", "3a", 0.2703, 0, "2/3"], ["Ge", "6c", 0.2274, 0.73, 0.0142], ["Si", "3a", 0.7774, 0, "2/3"], ["O", "6c", 0.0523, 0.7101, 0.109], ["O", "6c", 0.0579, 0.1987, 0.0944], ["O", "6c", 0.1476, 0.4494, 0.4339], ["O", "6c", 0.1943, 0.5485, 0.9233]], "relaxed_in": "r²SCAN", "starting_structure": "an ordered model of a disordered alloy, made by putting other elements into a structure from the Materials Project or the Crystallography Open Database and relaxing it with the learned potential PET-OMat"}, "values": {"stable_charges": null, "transition_levels": null, "formation_energy_with_fermi_level_at_valence_band_top_eV": null, "formation_energy_with_fermi_level_in_mid_gap_eV": null}, "ground_state": {"method": "r²SCAN", "program": "our DFT code", "energy_above_hull_meV_per_atom": 51, "magnetic_order": "none"}, "notes_on_the_results": {"notes": ["Charges from +2 to −4 were calculated, in a supercell of 72 atoms whose images lie 9.9 Å apart. There, at one mean-value k-point, away from Γ, VASP relaxed 106 defect structures with PBEsol, and then, with r²SCAN, the best at each charge that the defect held. A relaxation stops, often at its first step in the second functional, once it is predicted to gain under 4 meV more in the first or 8 meV in the second, and that gain is counted. One that runs out of steps may have up to 50 meV left. The size correction (after Kumagai and Oba) uses a static permittivity of 5.5 to 5.7 by axis. Each of two sites of Ge had its own search through the charges. The numbers here are for the site Ge1, on which the defect costs least in PBEsol at a charge of −2.", "The band edges are HSE06's, by our DFT code, 5.9 eV apart. Aligned by the mean electrostatic potential, HSE06's valence-band top lies 0.86 eV below r²SCAN's, and its conduction-band bottom 0.37 eV above r²SCAN's, whose gap is 4.63 eV with the supercell's settings. Unless it is said below, a deep level stays put while those edges move, so its depth changes by that edge's shift.", "The defect's levels aren't settled, since at a charge of −2 a run didn't finish or didn't settle.", "The study goes on without counting those runs of the defect, so none of the numbers below is settled. That leaves no calculated state at a charge of −2, though one there may be stable. It may lie far lower, so any formation energy below may be far too high, and any charge beyond those that were calculated is a guess. As the Fermi level rises through the gap, the defect's charge goes from +2 to +1, then 0, then −1. (+2/+1) lies 0.31 eV above the valence-band top and 5.54 eV below the conduction-band bottom. (+1/0) lies 1.44 eV above the valence-band top and 4.41 eV below the conduction-band bottom. (0/−1) lies 2.76 eV above the valence-band top and 3.09 eV below the conduction-band bottom.", "At a charge of −1, with five unpaired electrons and 85% of the atoms' spin on one Fe, it has 4 O at 1.86 Å, where Ge had 4 O at 1.74 Å. At a charge of 0, with four unpaired electrons and 86% of the atoms' spin on one Fe, it has 4 O at 1.76 to 1.79 Å, where Ge had 4 O at 1.74 Å. At a charge of +1, with three unpaired electrons and 82% of the atoms' spin on one Fe, it has 4 O at 1.72 Å, where Ge had 4 O at 1.74 Å. At a charge of +2, with two unpaired electrons and 73% of the atoms' spin on one Fe, it has 4 O at 1.67 Å, where Ge had 4 O at 1.74 Å.", "Formation energy, not settled: 1.61 eV with the Fermi level in mid-gap (0.02 eV at the valence-band top and −1.32 eV at the conduction-band bottom), under the conditions of growth that favour the defect most, with chemical potentials, counted from the elements at 0 K, of −2.57 eV for Fe and −3.25 eV for Ge, in equilibrium with O₂ gas at 1000 K and 1 bar, solid GeO₂ from the Materials Project and solid Fe₂O₃ from the Materials Project. Where the energy is below zero, the defect would form until it had moved the Fermi level. These energies put the crystal 51 meV per atom above its competing phases of other formulas, so it is taken as level with them, which narrows the chemical potentials' range or fixes them.", "At a charge of 0 the defect can capture an electron from the conduction-band bottom, which frees 3.09 eV. Its luminescence isn't settled, since its levels aren't, so these numbers are only for information. The atoms then move, by 3.2 amu^½ Å in mass-weighted distance, and give 1.21 eV to phonons, so the emission peaks at 1.88 eV. Of that relaxation, 0.35 eV is the correction for the cell's size, mostly for the ions' polarisation beyond it. The motion and its forces are only those within the cell. By the forces that set off that motion, the phonons' mean energy is 90 meV, and so the Huang–Rhys factor is 13. That makes the band 0.78 eV wide at half its height in the cold, and 0.80 eV at 300 K. The two states' parabolas cross 0.73 eV up, which is the classical barrier to capture without light. Any error in HSE06's gap passes into these energies.", "The levels on the other site are only for information, and are from r²SCAN's energies, counted from HSE06's valence-band top. On Ge2 it costs 0.01 eV more in mid-gap, and has (+2/+1) at 0.29 eV; (+1/0) at 1.51 eV; (0/−1) at 2.88 eV, though that isn't settled. On Ge2 the levels aren't settled, since at a charge of −2 a run didn't finish or didn't settle. So a lower state on another site may have been missed."]}, "run_times": {"this_property": ["Our DFT code, r²SCAN single point (36 atoms, 36 k-points): 34 s on 4 vCPUs (Intel Xeon 6975P-C).", "Our DFT code, HSE06 single point with band energies (36 atoms, 16 k-points, bands at 2 k-points): 92 s on 16 vCPUs (AMD EPYC).", "Our DFT code, r²SCAN single point with band energies (36 atoms, 36 k-points, bands at 4 k-points): 26 s on 4 vCPUs (AMD EPYC).", "Our DFT code, r²SCAN DFPT Γ-point phonons, permittivity and Born charges with their ground state (36 atoms, 36 k-points, further k-points of its own for the field's response): 3.3 min on 16 vCPUs (AMD EPYC).", "pydefect, finite-size charge corrections, 97 runs: 2 to 4 s each on 4 vCPUs, summing to 3.9 min.", "Its runs, timed or not, include those on the perfect crystal, and any on an element, but not those behind its hull of competing phases."]}}